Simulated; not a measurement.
{"formula": "C6H10AuCl", "space_group": "P4_1", "property": "refractive index and optical absorption", "method": {"name": "r²SCAN+rVV10 by independent particles, moved to HSE06's gap, without excitons, local fields, phonons or spin–orbit coupling", "program": "dft", "known_error": "In our tests on three crystals of molecules or rare-gas atoms the refractive index was 6 to 9% too high, partly because their relaxed cells are denser than the measured ones."}, "notes": ["If p, d or f levels of Au form a band edge, spin–orbit coupling mixes them, which can brighten a weak or forbidden transition, though not one that parity forbids, and can shrink the spread between polarisations.", "The onsets rest on HSE06's gap, which is too narrow in such crystals, and leave out excitons, which lower a real edge and so take back much of that error, or reverse it. In our two tests, that gap lay 0.3 and 0.4 eV above the measured edge of absorption.", "The remaining notes are on the crystal's structure and ground state.", "In a crystal of molecules, the gap in r²SCAN+rVV10 was typically 35 to 45% narrower than by G₀W₀ in our tests.", "With spin–orbit coupling a gap in r²SCAN+rVV10 is usually too narrow, so it needn't be nearer the real one than the gap without."], "caution": "Some of these results are doubtful; see the notes after them.", "values": {"refractive_index_at_long_wavelengths": 1.77, "electronic_permittivity": 3.14, "refractive_index_at_589_nm": 1.81, "refractive_index_at_589_nm_by_polarisation": {"across c": 1.84, "along c": 1.74}, "birefringence_at_long_wavelengths": 0.092, "birefringence_at_589_nm": 0.098, "abbe_number": 31, "onset_of_direct_absorption_at_1_per_μm_eV": 4.74, "onset_above_band_gap_eV": 0.08, "onset_of_direct_absorption_at_10_per_μm_eV": 5.15, "direct_absorption_at_589_nm_per_μm": 0, "efficiency_of_an_ideal_solar_cell_0.5_μm_thick_by_direct_absorption_percent": 0.0}, "structure": {"cell": {"a": 8.27, "c": 10.984}, "sites": [["Au", "4a", 0.0865, 0.1106, -0.0025], ["C", "4a", 0.024, 0.6684, 0.7777], ["C", "4a", 0.0821, 0.236, 0.3132], ["C", "4a", 0.1271, 0.5304, 0.7483], ["C", "4a", 0.1696, 0.7688, 0.1145], ["C", "4a", 0.2671, 0.5125, 0.8382], ["C", "4a", 0.3031, 0.6575, 0.1616], ["H", "4a", 0.0518, 0.4218, 0.7509], ["H", "4a", 0.0872, 0.8003, 0.1888], ["H", "4a", 0.0958, 0.7083, 0.0451], ["H", "4a", 0.1712, 0.5445, 0.655], ["H", "4a", 0.2215, 0.4776, 0.9276], ["H", "4a", 0.2485, 0.5485, 0.1995], ["H", "4a", 0.2829, 0.3721, 0.4833], ["H", "4a", 0.3329, 0.6261, 0.847], ["H", "4a", 0.3499, 0.4188, 0.8066], ["H", "4a", 0.377, 0.386, 0.3389], ["Cl", "4a", 0.1191, 0.7217, 0.4393]], "relaxed_in": "r²SCAN+rVV10", "starting_structure": "a measured one from the Crystallography Open Database"}, "ground_state": {"method": "r²SCAN+rVV10", "program": "dft", "energy_above_hull_meV_per_atom": 158, "magnetic_order": "none"}, "notes_on_the_results": {"notes": ["Every transition is moved up by 0.83 eV, which makes the least direct gap 4.67 eV, as in HSE06. That is also its band gap, to within 0.02 eV.", "The transition across r²SCAN+rVV10's least direct gap, at Γ, is forbidden or nearly so: its Kane energy 2|p|²/m is under 0.01 eV. The first transition at that point whose mean Kane energy is 1 eV or more lies 1.05 eV higher.", "Some polarisation reaches 1 per μm at 4.73 eV, and at 5.09 eV all of them do, a spread of 0.36 eV. By axis, it is first reached at 4.73 eV across c and 5.09 eV along c.", "Up to 12 eV, the mean ε₂, smoothed by 0.1 eV, has peaks of 1.3 at 5.3 eV, 3.7 at 6.3 eV, 4.2 at 7.9 eV and 2.3 at 9.3 eV.", "Spin–orbit coupling, which is left out, narrows the least direct gap by 0.23 eV, and may move the onsets by as much.", "The remaining notes are on the crystal's structure and ground state.", "Its volume ends 5% smaller than in the measured structure from which it began. The calculation leaves out thermal and zero-point expansion."]}, "run_times": {"this_property": ["HSE06 single point with band energies (72 atoms, 8 k-points, bands at 4 k-points): 36 s on 16 vCPUs (AMD EPYC).", "r²SCAN+rVV10 single point with independent-particle optics (72 atoms, 36 k-points, 18-point k-mesh for the optics, 298 bands, k·p interpolation between the k-points): 54 s on 16 vCPUs (AMD EPYC).", "r²SCAN+rVV10 single point with independent-particle optics (72 atoms, 36 k-points, 1 k-point for the optics, 110 empty bands): 76 s on 16 vCPUs (Intel Xeon).", "Together these used 44 vCPU-minutes."]}}